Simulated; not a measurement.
{"formula": "Ag2CdSnSe2S2", "space_group": "C2", "property": "effective masses", "method": {"name": "r²SCAN+rVV10 without spin–orbit coupling or phonons, as the bare bands' conductivity masses, averaged over each edge's carriers at 300 K", "program": "The DFT code and BoltzTraP2 26.3.1"}, "notes": ["A carrier's mass is the harmonic mean over directions.", "The distance to the next band is the least at one k-point, among the states within 0.1 eV of the edge.", "Spin–orbit coupling on its heavy atoms can change the masses markedly.", "The remaining notes are on the crystal's structure and ground state.", "r²SCAN+rVV10 puts Cu's and Ag's filled d levels too high, so such a compound's gap is typically 0.6 to 1.1 eV too narrow, and can close."], "caution": "Some of these results are doubtful; see the notes after them.", "structure": {"cell": {"a": 13.42, "b": 5.813, "c": 5.84, "beta": 115.35}, "sites": [["Ag", "4c", 0.2498, 0, 0.2867], ["Cd", "2a", 0, 0.5089, 0], ["Sn", "2b", 0, 0.0143, 0.5], ["Se", "4c", 0.1295, 0.7674, 0.867], ["S", "4c", 0.1168, 0.2491, 0.372]], "relaxed_in": "r²SCAN+rVV10", "starting_structure": "a calculated one from the Open Quantum Materials Database"}, "values": {"electron_mass_mₑ": 0.1, "electron_masses_by_direction_mₑ": {"along b": 0.092, "at 4° from c": 0.096, "at 4° from the normal to the bc plane": 0.12}, "electron_density_of_states_mass_mₑ": 0.092, "effective_density_of_conduction_states_at_300_K_per_cm3": 7e+17, "conduction_bottom_at": "Γ", "distance_to_the_next_conduction_band_eV": 2.16, "hole_mass_mₑ": 0.82, "hole_masses_by_direction_mₑ": {"at 9° from c": 0.77, "along b": 0.84, "at 9° from the normal to the bc plane": 0.87}, "hole_density_of_states_mass_mₑ": 1.5, "effective_density_of_valence_states_at_300_K_per_cm3": 4.8e+19, "valence_top_at": "Γ", "distance_to_the_next_valence_band_eV": 0.01}, "ground_state": {"method": "r²SCAN+rVV10", "program": "dft", "energy_above_hull_meV_per_atom": 20, "magnetic_order": "none"}, "notes_on_the_results": {"notes": ["The gap of these bands, 0.40 eV, is well under HSE06's with spin–orbit coupling, 0.99, so a light band's mass is probably too light."], "on_the_method": {"known_error": "These bands' gap is far from HSE06's, which our tests don't cover, and a light band's mass can then be off by a factor of two or more."}}, "run_times": {"this_property": ["r²SCAN+rVV10 single point with band energies, 5 runs (8 atoms, 120 k-points): from 11 s (bands at 72 k-points) to 19 s (bands at 278 k-points) on 16 vCPUs (AMD EPYC), summing to 72 s.", "r²SCAN+rVV10 single point with band energies (8 atoms, 120 k-points, bands at 14 k-points): 16 s on 4 vCPUs (AMD EPYC).", "BoltzTraP2, band interpolation and Boltzmann transport (8 atoms, 4 bands, 610 irreducible k-points): 27 s on 4 vCPUs (AMD EPYC).", "Together these used 22 vCPU-minutes."]}}